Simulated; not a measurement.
{"formula": "Cu2ZnGeS4", "space_group": "I-4", "property": "relaxed structure and ground state", "method": {"name": "PBE", "program": "VASP 6.6.1", "in_general": "The crystal is relaxed with density functional theory in VASP, a plane-wave PAW code, using PBE, a GGA functional, with spin. DFT starts from a learned potential's guess (PET-MAD or PET-OMat) where that lies near the starting structure, and from the starting structure too where the guess goes far. A few collinear magnetic orders are tried wherever a moment survives, and the relaxation keeps the starting symmetry unless such an order lowers it. All this is at 0 K, for perfectly ordered crystals, without zero-point energy, spin–orbit coupling, a Hubbard U or long-range dispersion forces. VASP gives the energies, forces and stresses, and our own optimiser moves the atoms and the cell, with the stress corrected for the finite cutoff."}, "structure": {"cell": {"a": 5.363, "c": 10.652}, "sites": [["Cu", "2a", 0, 0, 0], ["Cu", "2c", 0, 0.5, 0.25], ["Zn", "2b", 0, 0, 0.5], ["Ge", "2d", 0, 0.5, 0.75], ["S", "8g", 0.243, 0.2483, 0.8732]], "relaxed_in": "PBE", "starting_structure": "a calculated one from the Materials Cloud three-dimensional crystals database, as copied in the data set Massive Atomic Diversity", "before_relaxation": {"space_group": "I-4", "cell": {"a": 5.267, "c": 10.484}, "sites": [["Cu", "2a", 0, 0, 0], ["Cu", "2c", 0, 0.5, 0.25], ["Zn", "2b", 0, 0, 0.5], ["Ge", "2d", 0, 0.5, 0.75], ["S", "8g", 0.2442, 0.2461, 0.8736]]}}, "values": {"volume_Å3_per_atom": 19.15, "density_g_per_cm3": 4.26, "formation_energy_eV_per_atom": -0.457, "band_gap_eV": 0.48, "least_direct_gap_eV": 0.48, "magnetic_order": "none"}, "notes_on_the_results": {"notes": ["Relaxed Cu₂ZnGeS₄: space group I-4, 8 atoms in the primitive cell, 19.15 Å³ per atom, 4.26 g/cm³", "Neighbours: Cu1 has 4 S at 2.30 Å [CuS₄ tetrahedron]. Cu2 has 4 S at 2.32 Å [CuS₄ tetrahedron]. Zn has 4 S at 2.35 Å [ZnS₄ tetrahedron]. Ge has 4 S at 2.29 Å [GeS₄ tetrahedron]. S has 1 Ge at 2.29 Å, 2 Cu at 2.30 and 2.32 Å and 1 Zn at 2.35 Å. The shortest Cu–Cu distance is 3.78 Å, Cu–Zn 3.78 Å, Cu–Ge 3.78 Å and Zn–Ge 3.78 Å.", "Formation energy: −0.457 eV per atom, from fcc Cu (space group Fm-3m), hcp Zn (space group P6_3/mmc), Ge (space group Fd-3m) and orthorhombic S₈ (space group Fddd).", "Magnetism: no moments survive from a start with parallel spins.", "Band gap (PBE): 0.48 eV, direct, at Γ."]}, "run_times": {"this_calculation": ["VASP, PBE single point, 2 runs (8 atoms): 19 s (32 k-points, spin-polarised, light settings) and 26 s (128 k-points) on 16 vCPUs.", "The learned potential PET-OMat, finite-difference Hessian to precondition DFT's relaxation (8 atoms): 12 s on 4 vCPUs (Intel Xeon).", "VASP, PBE relaxation (8 atoms, 75 k-points, 3 steps): 47 s on 16 vCPUs (Intel Xeon).", "VASP, PBE single point with band energies (8 atoms, 128 k-points, bands at 129 k-points): 66 s on 16 vCPUs (AMD EPYC).", "Together these used 43 vCPU-minutes."]}}